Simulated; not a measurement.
{"formula": "MnZn2", "space_group": "I4/mmm", "property": "relaxed structure and formation energy", "method": {"name": "r²SCAN", "program": "dft", "known_error": "On magnetic metals in our tests, it missed measured formation enthalpies by 0.08 eV per atom and volumes by 2% on average. Its competing phases and elements may have used any of our builds. Put on one zero, their energies agreed within 0.13 meV per atom in nine of ten, but about one magnetic run in fifty ended in another state."}, "notes": ["A learned potential took the relaxation's first steps, and DFT finished it. No distortion of lower symmetry was looked for, except any that an order of spins or orbitals brings, so the crystal may be unstable against one.", "The hull is built from a list of measured and predicted phases of these elements, in the same method. Most of those were relaxed by a learned potential and then loosely by DFT, which in a few left the potential's cell as it was.", "In our tests the cohesive energies of 22 transition metals missed by 0.4 eV per atom on average, and a compound carries its elements' errors in proportion.", "The states at the Fermi level are averaged over about 0.1 eV.", "The formation energy is relative to antiferromagnetic δ-Mn (lower in r²SCAN than its usual form) and hcp Zn.", "r²SCAN can give a metal moments that are too large, or that the real one lacks, and can choose the wrong order.", "r²SCAN's large moments on Mn made several metals' volumes over 5% too large in our tests."], "caution": "Some of these results are doubtful; see the notes after them.", "structure": {"cell": {"a": 2.78, "c": 11.033}, "sites": [["Mn", "2a", 0, 0, 0], ["Zn", "4e", 0, 0, 0.3318]], "relaxed_in": "r²SCAN", "before_relaxation": {"source": "a calculated one from the Alexandria database", "space_group": "I4/mmm", "cell": {"a": 2.744, "c": 11.028}, "sites": [["Mn", "2a", 0, 0, 0], ["Zn", "4e", 0, 0, 0.3385]]}}, "values": {"formation_energy_eV_per_atom": -0.078, "energy_above_hull_meV_per_atom": 27, "cohesive_energy_eV_per_atom": 2.13, "band_gap_eV": 0.0, "states_at_fermi_level_per_eV_per_atom": 0.36, "unenhanced_sommerfeld_coefficient_mJ_per_K2_per_mol_of_atoms": 0.85, "density_g_per_cm3": 7.23, "volume_Å3_per_atom": 14.21, "magnetic_order": "ferromagnetic", "kind_of_order_is_decided_in_this_method": false, "net_moment_μB_per_formula_unit": 3.78, "dimensions_of_bonding": 3, "is_polar": false, "nearest_neighbours_Å": {"Zn–Zn": 2.67, "Mn–Zn": 2.7}, "neighbours": {"Mn": "8 Zn at 2.70 Å and 4 Mn at 2.78 Å [cuboctahedron]", "Zn": "8 Zn (4 at 2.67 and 4 at 2.78 Å) and 4 Mn at 2.70 Å [cuboctahedron]"}, "lowest_mixture_of_other_formulas": [{"formula": "MnZn3", "space_group": "Pm-3m", "share_of_atoms": 0.667, "formation_energy_eV_per_atom": -0.101, "structure_is_from": "the Materials Project"}, {"formula": "MnZn", "space_group": "Pm-3m", "share_of_atoms": 0.333, "formation_energy_eV_per_atom": -0.111, "structure_is_from": "the Materials Project"}], "energy_above_that_mixture_meV_per_atom": 27}, "notes_on_the_results": {"notes": ["Another structure of this formula, one built by analogy with a form of MnBe₂, in space group P6_3/mmc, lies 27 meV per atom below the crystal. That structure has a formation energy of −0.105 eV per atom and 14.4 Å³ per atom, and is listed with 12 atoms in its primitive cell. On its own mesh of k-points, that structure's gap is zero in r²SCAN.", "The magnetic order is undecided, since the lowest states are too close to rank with confidence."]}, "run_times": {"relaxation_and_ground_state": ["The learned potential PET-OMat, first guess at the structure, which DFT may not use (3 atoms): 7 s on 4 vCPUs (Intel Xeon).", "r²SCAN single point, 10 runs (spin-polarised): from 6 s (3 atoms, 243 k-points) to 33 s (12 atoms, 256 k-points, light settings) on 4 vCPUs (Intel Xeon), summing to 2.7 min.", "r²SCAN single point, 4 runs (spin-polarised): from 5 s (12 atoms, 288 k-points, light settings) to 13 s (12 atoms, 1,568 k-points) on 16 vCPUs, summing to 40 s.", "r²SCAN relaxation (3 atoms, 1,125 k-points, spin-polarised, 7 steps): 11 s on 4 vCPUs (Intel Xeon).", "r²SCAN relaxation, 7 runs (spin-polarised): from 6 s (12 atoms, 242 k-points, 4 steps) to 62 s (12 atoms, 1,568 k-points, 7 steps) on 16 vCPUs, summing to 2.2 min.", "r²SCAN single point with band energies (3 atoms, 6,272 k-points, bands at 387 k-points, spin-polarised): 18 s on 16 vCPUs (Intel Xeon).", "Together these used 62 vCPU-minutes."]}}